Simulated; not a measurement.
{"series": "Loss of NCMe from MMe3(NCMe) as a neutral molecule, in the gas", "what_changes": "the central atom, M", "about": "These values are gathered from the members' own records, and the series may have further members that aren't given here. A pair of members is compared in the methods that have both. The methods disagree on it if two put it in opposite orders, each by more than any stated margin, and it's otherwise too close to tell if one is within that margin. Signs are counted likewise. A percentage is null where the mean size is within the margin. Agreement between methods doesn't show that they're right.", "quantities": [{"quantity": "the reaction's enthalpy at 298 K, in kJ/mol", "methods_and_checks": ["Single points, in Gaussian bases, on PBE0-D3(BJ) structures, with shared vibrational and spin–orbit terms. CCSD(T) is in a triple-zeta basis, with MP2's correction to quadruple zeta. A member may never have been made. The check that follows covers only the members that are marked as within it. On 25 measured binding enthalpies of neutral ligands (mostly CO on transition metals, and amines and ethers on group 13), ωB97M-V is off by a mean of 13 kJ/mol (12%), and misses the marks that were set beforehand."], "members": [{"member": "AuMe3(NCMe)", "note": "It's within the check. ", "ωB97M-V": 82.4, "PBE0-D3(BJ)": 84.1, "r²SCAN-D4": 86.5, "ωB97M(2)": 89.7, "CCSD(T)": 80.8}, {"member": "BMe3(NCMe)", "note": "It's within the check. ", "ωB97M-V": 11.1, "PBE0-D3(BJ)": 24.9, "r²SCAN-D4": 22.7, "ωB97M(2)": 15.9, "CCSD(T)": 16.1}, {"member": "AlMe3(NCMe)", "note": "It's within the check. ", "ωB97M-V": 68.4, "PBE0-D3(BJ)": 72.0, "r²SCAN-D4": 75.8, "ωB97M(2)": 69.2, "CCSD(T)": 70.6}, {"member": "GaMe3(NCMe)", "note": "It's within the check. ", "ωB97M-V": 40.2, "PBE0-D3(BJ)": 40.3, "r²SCAN-D4": 44.0, "ωB97M(2)": 43.0, "CCSD(T)": 43.0}, {"member": "InMe3(NCMe)", "note": "It's within the check. ", "ωB97M-V": 41.9, "PBE0-D3(BJ)": 39.5, "r²SCAN-D4": 43.1, "ωB97M(2)": 43.6, "CCSD(T)": 43.0}], "agreement": {"margin": 4.0, "all methods": {"on_each_member's_sign": {"agree": 5, "disagree": 0}, "on_each_pair's_order": {"agree": 9, "disagree": 0, "too_close_to_tell": 1}}, "PBE0-D3(BJ) against ωB97M-V": {"on_each_member's_sign": {"agree": 5, "disagree": 0}, "on_each_pair's_order": {"agree": 9, "disagree": 0, "too_close_to_tell": 1}, "mean_difference": 3.36, "mean_absolute_difference_as_percent_of_the_mean_size": 8.9, "mean_absolute_difference_in_changes_between_members_as_percent_of_their_mean_size": 21.0}, "r²SCAN-D4 against ωB97M-V": {"on_each_member's_sign": {"agree": 5, "disagree": 0}, "on_each_pair's_order": {"agree": 9, "disagree": 0, "too_close_to_tell": 1}, "mean_difference": 5.62, "mean_absolute_difference_as_percent_of_the_mean_size": 11.5, "mean_absolute_difference_in_changes_between_members_as_percent_of_their_mean_size": 14.3}, "ωB97M(2) against ωB97M-V": {"on_each_member's_sign": {"agree": 5, "disagree": 0}, "on_each_pair's_order": {"agree": 9, "disagree": 0, "too_close_to_tell": 1}, "mean_difference": 3.48, "mean_absolute_difference_as_percent_of_the_mean_size": 7.1, "mean_absolute_difference_in_changes_between_members_as_percent_of_their_mean_size": 9.4}, "CCSD(T) against ωB97M-V": {"on_each_member's_sign": {"agree": 5, "disagree": 0}, "on_each_pair's_order": {"agree": 9, "disagree": 0, "too_close_to_tell": 1}, "mean_difference": 1.9, "mean_absolute_difference_as_percent_of_the_mean_size": 5.2, "mean_absolute_difference_in_changes_between_members_as_percent_of_their_mean_size": 8.7}}}, {"quantity": "the length of the bond that breaks, in Å", "methods_and_checks": ["Relaxed in PBE0-D3(BJ), in the DFT code. On 33 measured gas-phase bond lengths, PBE0-D3(BJ) is off by a mean of 0.009 Å (0.5%), and passes the marks that were set beforehand."], "members": [{"member": "AuMe3(NCMe)", "PBE0-D3(BJ)": 2.092}, {"member": "BMe3(NCMe)", "PBE0-D3(BJ)": 1.594}, {"member": "AlMe3(NCMe)", "PBE0-D3(BJ)": 2.058}, {"member": "GaMe3(NCMe)", "PBE0-D3(BJ)": 2.228}, {"member": "InMe3(NCMe)", "PBE0-D3(BJ)": 2.475}]}]}